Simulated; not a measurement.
{"formula": "Ni4In2N", "space_group": "I4/mmm", "property": "orbital make-up of the electronic states", "method": {"name": "r²SCAN, with Löwdin's projections of the states", "program": "our DFT code", "known_error": "In our tests on 61 crystals, our DFT code and VASP agreed within 0.05 eV on a centre and 1 point on a share nine times in ten, but another choice of orbitals often changes a share by 10 to 60% of itself, and typically moves a centre by 0.1 eV, or by 0.3 for an early metal's d and 0.7 for a metal's p."}, "notes": ["Our DFT code projects the states on free atoms' orbitals, made orthogonal by Löwdin's method, and our own script averages over energy, so counts and shares are approximate."], "caution": "The crystal's structure or ground state is in some doubt; see the notes after the results.", "structure": {"cell": {"a": 3.755, "c": 13.329}, "sites": [["Ni", "4c", 0, 0.5, 0], ["Ni", "4e", 0, 0, 0.1372], ["In", "4e", 0, 0, 0.3343], ["N", "2a", 0, 0, 0]], "relaxed_in": "r²SCAN", "starting_structure": "a calculated one from the Alexandria database"}, "values": {"filled_shells": null, "shares_at_the_fermi_level_percent": null}, "ground_state": {"method": "r²SCAN", "program": "our DFT code", "energy_above_hull_meV_per_atom": 103, "magnetic_order": "ferromagnetic", "kind_of_order_is_decided_in_this_method": false}, "notes_on_the_results": {"notes": ["A run for this analysis departs from the ground state's: a moment differs by 0.20 μB. So one of the two isn't converged, or they are in different states. For that reason its figures, which follow, don't count as the crystal's values. Filled states per atom, of the shells that this analysis covers, with their centre, and in brackets their mean energies around the 10% and the 90% mark: Ni 3d, 8.8 electrons at −1.90 eV (−3.94 to −0.74); In 5s, 1.3 electrons at −5.93 eV (−8.66 to −2.07); In 5p, 2.2 electrons at −3.34 eV (−7.24 to −0.78); N 2p, 4.3 electrons at −7.01 eV (−8.41 to −3.14). Energies are from the Fermi level, and states are counted down to −12 eV, or −17 for In 5s. A shell may have gaps between its marks, and a little weight in a distant band can pull either one far out.", "A run for this analysis departs from the ground state's: a moment differs by 0.20 μB. So one of the two isn't converged, or they are in different states. For that reason its figures, which follow, don't count as the crystal's values. States at the Fermi level, per eV and per atom of each element: Ni 3d 0.781, In 5s 0.146, In 5p 0.311 and N 2p 0.479. So the states there are 63% Ni 3d, 6% In 5s, 13% In 5p, 10% N 2p and 9% in other orbitals. All the states, of both spins, per eV and atom: 0.709 at the Fermi level. Below it they average 0.694 over 0.3 eV and 1.459 over 1.5 eV, and above it 0.478 and 0.352. Within 1.5 eV of the Fermi level, and averaged over about 0.1 eV, that density is highest (2.98) at −1.20 eV, and stays above half of that from −2.08 to −0.98 eV, which reaches beyond those 1.5 eV. It is lowest (0.27) at +0.80 eV.", "The remaining notes are on the crystal's structure and ground state.", "The magnetic order is undecided, since the lowest states are too close to rank with confidence. DFT often gives a metal weak moments that the real one lacks, so this one's may not be real."]}, "run_times": {"this_property": ["Our DFT code, r²SCAN single point with density of states, 4 runs (7 atoms, 18×18×18 k-mesh for the density of states, spin-polarised): from 46 s (10×10×10 k-mesh) to 1.8 min (15×15×15 k-mesh) on 16 vCPUs (AMD EPYC), summing to 4.7 min."]}}